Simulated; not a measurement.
{"formula": "ZnAl2GeN4", "space_group": "I-42m", "property": "point defect", "of": {"defect": "O on N's site"}, "method": {"name": "r²SCAN supercell at one k-point, searched from several starting structures in PBEsol, relaxed in VASP, given its energies by single points in our DFT code, corrected for its size, and set against HSE06's band edges", "program": "VASP 6.6.1 for the supercells' structures, with our DFT code for their energies, our DFT code for the band edges and the permittivity, and pydefect 0.10.1 for the correction", "known_error": "Twenty donors' levels were 0.15 eV from measured ones on average, but the seven deeper than 0.1 eV were 0.4 off and the worst 1.4; formation energies were 0.5 eV off for Schottky and Frenkel pairs, nearly all in halides, and a like calculation of neutral oxygen vacancies was 0.8 eV off. All those tests but the oxygen vacancies' had VASP's energies for the supercells, and not our DFT code's. The cells weren't relaxed again in our DFT code, which would usually change the energies only slightly."}, "notes": ["Charges from +1 to −1 were calculated, in a supercell of 80 atoms whose images lie 9.8 Å apart. There, at one mean-value k-point, away from Γ, VASP relaxed eleven defect structures with PBEsol, and then, with r²SCAN, the best at each charge that the defect held. A relaxation stops, often at its first step in the second functional, once it is predicted to gain under 4 meV more in the first or 8 meV in the second, and that gain is counted. One that runs out of steps may have up to 50 meV left. The size correction (after Kumagai and Oba) uses a static permittivity of 8.8 to 9.0 by axis.", "The remaining notes are on the crystal's structure and ground state.", "The gap in r²SCAN is typically 20 to 30% too narrow, by our tests."], "caution": "Some of these results are doubtful; see the notes after them.", "structure": {"cell": {"a": 4.462, "c": 8.725}, "sites": [["Zn", "2a", 0, 0, 0], ["Al", "4d", 0, 0.5, 0.25], ["Ge", "2b", 0, 0, 0.5], ["N", "8i", 0.2334, 0.2334, 0.3693]], "relaxed_in": "r²SCAN", "starting_structure": "a calculated one from the Alexandria database"}, "values": {"host_band_gap_eV": 4.23, "stable_charges": [1, 0], "further_charges_may_be_stable": true, "transition_levels": [{"charges": "+1/0", "above_valence_band_eV": null, "below_conduction_band_eV": null}], "formation_energy_with_fermi_level_at_valence_band_top_eV": {"+1": -1.45, "0": null, "-1": 6.42}, "formation_energy_with_fermi_level_in_mid_gap_eV": 0.66, "growth_for_these_energies": {"chemical_potentials_from_elements_at_0_K_eV": {"O": -3.79, "N": -0.67}, "in_equilibrium_with": ["the phases into which the crystal would decompose, in its place", "elemental Ge", "elemental Zn", "solid AlN from the Materials Project", "solid ZnGeN₂ from the Materials Project", "solid Al₂O₃ from the Materials Project"]}, "unpaired_electrons": {"+1": 0, "0": 1}}, "ground_state": {"method": "r²SCAN", "program": "our DFT code", "energy_above_hull_meV_per_atom": 9, "magnetic_order": "none"}, "notes_on_the_results": {"notes": ["Aligned by the mean electrostatic potential, HSE06's valence-band top lies 0.66 eV below r²SCAN's, and its conduction-band bottom 0.15 eV above r²SCAN's, whose gap is 3.41 eV with the supercell's settings. Unless it is said below, a deep level stays put while those edges move, so its depth changes by that edge's shift.", "The formation energies and levels are from single points in our DFT code with r²SCAN, at the same k-point, on the structures that VASP relaxed: the perfect cell's and the defect's at charges of +1, 0 and −1, and also as the trapped electron distorts it. The elements' energies are our DFT code's too, as the chemical potentials are. The structures, the spins, the orbitals that decide which states count and the relaxation that follows a capture are VASP's. So are r²SCAN's own gap and band edges above.", "It isn't known whether the defect can turn negative.", "At a charge of +1, it has 2 Al at 1.91 Å, 1 Ge at 1.96 Å and 1 Zn at 2.20 Å, where N had 1 Ge at 1.86 Å, 2 Al at 1.89 Å and 1 Zn at 2.03 Å. At a charge of 0 the defect has the localised electron. 37% of its orbital is on one Ge, with 17% on one O and 29% in all on three N nearby. The Ge's 3 bonds to N, of 1.84 Å, lengthen by 0.06 Å, and its bond to O, of 1.96 Å, lengthens by 0.37 Å.", "At a charge of −1 it or the atoms near it can rearrange, but the best such structure that was found misses being stable by 0.00 eV where it comes nearest: it has 2 Al at 1.73 Å and 1 Zn at 2.12 Å, where N had 1 Ge at 1.86 Å, 2 Al at 1.89 Å and 1 Zn at 2.03 Å (of which 1 Ge is now 2.50 Å away), and lies 0.7 Å off the site.", "By these energies the crystal can't form from N₂ at 1000 K and 1 bar (−1.03 eV for N), so, of the growths that its competing phases allow, the one that needs the least of that gas is taken, whether or not it is the best. These energies put the crystal 9 meV per atom above its competing phases of other formulas, which is within the functional's error, so it is taken as level with them, which narrows the chemical potentials' range or fixes them.", "The following capture's numbers are only for information, and aren't settled, since the energy of one of its two charges isn't. At a charge of 0 the defect can capture a hole from the valence-band top, which frees 3.64 eV. The atoms then move, by 2.5 amu^½ Å in mass-weighted distance, and give 1.40 eV to phonons, so the emission peaks at 2.25 eV. Of that relaxation, 0.18 eV is the correction for the cell's size, mostly for the ions' polarisation beyond it. The motion and its forces are only those within the cell. By the forces that set off that motion, the phonons' mean energy is 58 meV, and so the Huang–Rhys factor is 24. That makes the band 0.67 eV wide at half its height in the cold, and 0.75 eV at 300 K. The two states' parabolas cross 0.90 eV up, which is the classical barrier to capture without light. Any error in HSE06's gap passes into these energies.", "At a charge of 0 the electron is loosely trapped. In our tests such ones came out up to 1.1 eV deeper than in HSE06, so that charge's energy and levels aren't settled.", "These numbers aren't settled, and are only for information. With the Fermi level at the valence-band top, the formation energy came out at 2.19 eV at a charge of 0. A localised carrier's energy is from an orbital of the distorted cell without it, and moves with its band edge from r²SCAN to HSE06. Counted from the valence-band top, the runs put the level (+1/0) at 3.64 eV.", "With the Fermi level less than 1.45 eV above the valence-band top its energy is below zero, so it would form until it had pushed the Fermi level back.", "Only the nearest neighbours are listed, so longer bonds may be left out. HSE06 often makes so wide a gap too narrow, by a few tenths of an eV or, in the widest, by over 2 eV, so levels may lie further from one edge or both than is given, and one just inside the true gap may be missed. The edges' error also passes into the formation energies of charged states, and of those with a shallow or localised carrier."]}, "run_times": {"this_property": ["Our DFT code, r²SCAN single point, 6 runs: from 6 s (8 atoms, 5×5×5 k-mesh) to 2.3 min (80 atoms, 1 k-point, charged cell) on 4 vCPUs (Intel Xeon), summing to 6.4 min.", "Our DFT code, HSE06 single point (8 atoms, 75 k-points): 10 s on 16 vCPUs (AMD EPYC).", "Our DFT code, r²SCAN single point with band energies, 2 runs (8 atoms, 245 k-points): 5 s (bands at 4 k-points) and 14 s (bands at 20 k-points) on 4 vCPUs (Intel Xeon).", "Our DFT code, r²SCAN DFPT Γ-point phonons, permittivity and Born charges with their ground state (8 atoms, 5×5×5 k-mesh, further k-points of its own for the field's response): 36 s on 4 vCPUs (Intel Xeon Platinum 8375C).", "pydefect, finite-size charge corrections, 16 runs: 1 to 5 s each on 4 vCPUs (AMD EPYC), summing to 34 s.", "Its runs, timed or not, include those on the perfect crystal, and any on an element, but not those behind its hull of competing phases."]}}